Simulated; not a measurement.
{"formula": "CaMg2Bi2", "space_group": "P-3m1", "property": "point defect", "of": {"defect": "interstitial Ca"}, "method": {"name": "r²SCAN+rVV10 supercell at one k-point, searched from several starting structures in PBEsol, corrected for its size, and set against HSE06's band edges", "program": "VASP 6.6.1, with our DFT code for the band edges and the permittivity, and pydefect 0.10.1 for the correction", "known_error": "This sort of defect wasn't checked systematically, but donors' levels deeper than 0.1 eV were 0.4 eV from measured ones on average, and anion vacancies' 0.6 eV; formation energies were 0.5 eV off for Schottky and Frenkel pairs, nearly all in halides, and a like calculation of neutral oxygen vacancies was 0.8 eV off."}, "notes": ["Charges from +2 to 0 were calculated, in a supercell of 50 atoms whose images lie 11.2 Å apart. There, at one mean-value k-point, away from Γ, VASP relaxed six defect structures with PBEsol, and then, with r²SCAN+rVV10, the best at each charge that the defect held. A relaxation stops, often at its first step in the second functional, once it is predicted to gain under 4 meV more in the first or 8 meV in the second, and that gain is counted. One that runs out of steps may have up to 50 meV left. The size correction (after Kumagai and Oba) uses a static permittivity of 16.1 to 18.0 by axis.", "Only its likeliest places were calculated, so a lower one may have been missed. Only the nearest neighbours are listed, so longer bonds may be left out.", "The remaining notes are on the crystal's structure and ground state.", "The ground state's two gaps alone don't show whether spin–orbit coupling has inverted the bands.", "Without spin–orbit coupling, the gap in r²SCAN+rVV10 of a compound of Pb, Bi or Po can be far wider than the real one, as it is in PbTe and Bi₂Te₃.", "With spin–orbit coupling a gap in r²SCAN+rVV10 is usually too narrow, unless the bands are inverted, so it needn't be nearer the real one than the gap without."], "caution": "Some of these results are doubtful; see the notes after them.", "values": {"host_band_gap_eV": 1.12, "stable_charges": [2, 1, 0], "further_charges_may_be_stable": true, "transition_levels": [{"charges": "+2/+1", "above_valence_band_eV": 1.1, "below_conduction_band_eV": 0.02, "kind": "shallow donor"}, {"charges": "+1/0", "above_valence_band_eV": 1.11, "below_conduction_band_eV": 0.01, "kind": "shallow donor"}], "formation_energy_with_fermi_level_at_valence_band_top_eV": {"+2": 0.14, "+1": 1.24, "0": 2.35}, "formation_energy_with_fermi_level_in_mid_gap_eV": 1.26, "growth_for_these_energies": {"favours_the_defect": "most", "chemical_potentials_from_elements_at_0_K_eV": {"Ca": -1.0}, "in_equilibrium_with": ["elemental Mg", "solid Ca₂MgBi₂ from OQMD"]}, "opposite_growth": {"chemical_potentials_from_elements_at_0_K_eV": {"Ca": -2.45}, "in_equilibrium_with": ["elemental Bi", "solid Mg₃Bi₂ from the Materials Project"], "adds_to_formation_energy_eV": 1.45}}, "structure": {"cell": {"a": 4.735, "c": 7.652}, "sites": [["Ca", "1a", 0, 0, 0], ["Mg", "2d", "1/3", "2/3", 0.3715], ["Bi", "2d", "1/3", "2/3", 0.7591]], "relaxed_in": "r²SCAN+rVV10", "starting_structure": "a measured one from the Crystallography Open Database"}, "ground_state": {"method": "r²SCAN+rVV10", "program": "our DFT code", "energy_above_hull_meV_per_atom": 0, "magnetic_order": "none"}, "notes_on_the_results": {"notes": ["Aligned by the mean electrostatic potential, HSE06's valence-band top lies 0.13 eV below r²SCAN+rVV10's, and its conduction-band bottom 0.01 eV below r²SCAN+rVV10's, whose gap is 1.00 eV with the supercell's settings. These values leave out spin–orbit coupling, which narrows the ground state's gap by 0.58 eV. Unless it is said below, a deep level stays put while those edges move, so its depth changes by that edge's shift.", "The level (+2/+1) is shallow: no deeper state of its electron was found by a search that began in PBEsol, and a hydrogen-like model with a calculated band mass of 0.094 free-electron masses binds it by roughly 0.018 eV. The level (+1/0) is shallow: no deeper state of its electron was found by a search that began in PBEsol, and a hydrogen-like model with a calculated band mass of 0.094 free-electron masses binds it by under 0.01 eV.", "At a charge of +2, it has 6 Mg at 3.16 Å, 6 Bi at 3.31 Å and 2 Ca at 3.89 Å.", "From its element at 0 K, whatever else that would form, it costs 1.00 eV less.", "No run was made at a negative charge, since the search stops where PBEsol shows no level of the defect's own for more electrons, so such a state isn't ruled out."]}, "run_times": {"this_property": ["Our DFT code, r²SCAN single point, 2 runs (5 atoms): 6 s (75 k-points) and 9 s (288 k-points) on 4 vCPUs (Intel Xeon).", "Our DFT code, r²SCAN single point with band energies, 3 runs (5 atoms): from 6 s (75 k-points, bands at 25 k-points) to 10 s (75 k-points, bands at 68 k-points) on 4 vCPUs, summing to 22 s.", "Our DFT code, HSE06 single point (5 atoms, 144 k-points): 21 s on 16 vCPUs (AMD EPYC).", "Our DFT code, r²SCAN DFPT Γ-point phonons, permittivity and Born charges with their ground state (5 atoms, 196 k-points, further k-points of its own for the field's response): 39 s on 16 vCPUs (AMD EPYC).", "pydefect, finite-size charge corrections, 5 runs: 2 to 4 s each on 4 vCPUs, summing to 15 s.", "Its runs, timed or not, include those on the perfect crystal, and any on an element, but not those behind its hull of competing phases."]}}